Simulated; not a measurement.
{"formula": "Ni15O16", "space_group": "R-3m", "property": "band gap", "method": {"name": "HSE06, without phonons or spin–orbit coupling", "program": "dft", "known_error": "In our tests on 44 magnetic insulators of 3d metals, HSE06 missed the measured gap, mostly an edge of absorption, by 0.7 eV on average, and was usually too wide."}, "notes": ["HSE06 can hold up moments and open a false gap in a compound that is really a metal, as many with one d electron or a mixed valence are.", "Coordinates of k are in the reciprocal axes of the conventional cell.", "The remaining notes are on the crystal's structure and ground state.", "r²SCAN+U can choose the wrong magnetic order, or give one to a crystal that really has none."], "caution": "The crystal's structure or ground state is in some doubt; see the notes after the results.", "values": {"band_gap_eV": 1.67, "gap_type": "direct", "valence_top_at": "zone-boundary point k = (0, 0, 1.5)", "conduction_bottom_at": "zone-boundary point k = (0, 0, 1.5)", "least_direct_gap_eV": 1.67, "sizes_of_the_largest_moments_within_atomic_spheres_μB": {"Ni": 1.88}}, "structure": {"cell": {"a": 5.866, "c": 29.668}, "sites": [["Ni", "3a", 0, 0, 0], ["Ni", "3b", 0, 0, 0.5], ["Ni", "6c", 0, 0, 0.2444], ["Ni", "6c", 0, 0, 0.3225], ["Ni", "9d", 0.5, 0, 0.5], ["Ni", "18h", 0.1666, 0.8334, 0.0827], ["O", "6c", 0, 0, 0.1241], ["O", "6c", 0, 0, 0.3824], ["O", "18h", 0.1677, 0.8323, 0.9566], ["O", "18h", 0.1668, 0.8332, 0.2071]], "relaxed_in": "r²SCAN+U (U = 2.4 eV on Ni)", "starting_structure": "a calculated one from the Materials Project"}, "ground_state": {"method": "r²SCAN+U", "program": "dft", "energy_above_hull_meV_per_atom": 89, "band_gap_eV": 0.38, "magnetic_order": "ferrimagnetic"}, "notes_on_the_results": {"notes": ["Both edges belong to the spin of the positive moments.", "The remaining notes are on the crystal's structure and ground state.", "Another structure of this formula, one from the Materials Project in space group Im-3m, lies 59 meV per atom below the crystal."]}, "run_times": {"this_property": ["HSE06 single point with band energies (31 atoms, 36 k-points, bands at 2 k-points, spin-polarised): 69 s on 32 vCPUs (AMD EPYC)."]}}